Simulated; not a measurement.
{"formula": "BaLa2Mg3", "space_group": "P4/mmm", "property": "relaxed structure and formation energy", "method": {"name": "r²SCAN", "program": "dft", "known_error": "On alloys and other crystals with few anions or none in our tests, it missed measured formation enthalpies by 0.05 eV per atom and volumes by 1.5% on average. Its competing phases and elements may have used any of our builds. Put on one zero, their energies agreed within 0.13 meV per atom in nine of ten, but about one magnetic run in fifty ended in another state."}, "notes": ["A learned potential took the relaxation's first steps, and DFT finished it. No distortion of lower symmetry was looked for, except any that an order of spins or orbitals brings, so the crystal may be unstable against one.", "The hull is built from a list of measured and predicted phases of these elements, in the same method. Most of those were relaxed by a learned potential and then loosely by DFT, which in a few left the potential's cell as it was.", "The states at the Fermi level are averaged over about 0.1 eV.", "A label such as Mg1 counts that element's sites, in the structure's order.", "The formation energy is relative to bcc Ba, double hcp La and hcp Mg.", "Our list of phases has no other structure of this formula, so none was compared."], "values": {"formation_energy_eV_per_atom": -0.088, "energy_above_hull_meV_per_atom": 29, "cohesive_energy_eV_per_atom": 2.59, "band_gap_eV": 0.0, "states_at_fermi_level_per_eV_per_atom": 0.93, "unenhanced_sommerfeld_coefficient_mJ_per_K2_per_mol_of_atoms": 2.19, "density_g_per_cm3": 3.9, "volume_Å3_per_atom": 34.64, "magnetic_order": "none", "dimensions_of_bonding": 3, "is_polar": false, "nearest_neighbours_Å": {"La–Mg": 3.44, "Ba–Mg": 3.78}, "neighbours": {"Ba": "8 Mg at 3.78 Å and 4 Ba at 4.07 Å", "La": "8 Mg (4 at 3.44 and 4 at 3.46 Å) and 1 La at 3.79 Å", "Mg1": "8 La at 3.44 Å", "Mg2": "4 La at 3.46 Å and 4 Ba at 3.78 Å"}, "shortest_distances_of_other_pairs_Å": {"Mg–Mg": 3.82}, "lowest_mixture_of_other_formulas": [{"formula": "LaMg2", "space_group": "Fd-3m", "share_of_atoms": 0.5, "formation_energy_eV_per_atom": -0.15, "structure_is_from": "the Materials Project"}, {"formula": "LaMg", "space_group": "Pm-3m", "share_of_atoms": 0.333, "formation_energy_eV_per_atom": -0.125, "structure_is_from": "the Materials Project"}, {"formula": "Ba", "share_of_atoms": 0.167}], "energy_above_that_mixture_meV_per_atom": 29}, "structure": {"cell": {"a": 4.07, "c": 12.544}, "sites": [["Ba", "1a", 0, 0, 0], ["La", "2g", 0, 0, 0.3491], ["Mg", "1d", 0.5, 0.5, 0.5], ["Mg", "2h", 0.5, 0.5, 0.1957]], "relaxed_in": "r²SCAN", "before_relaxation": {"source": "a calculated one from the Alexandria database", "space_group": "P4/mmm", "cell": {"a": 4.045, "c": 12.55}, "sites": [["Ba", "1a", 0, 0, 0], ["La", "2g", 0, 0, 0.3483], ["Mg", "1d", 0.5, 0.5, 0.5], ["Mg", "2h", 0.5, 0.5, 0.1942]]}}, "notes_on_the_results": {"notes": ["The relaxed crystal is itself among the listed phases, one from Alexandria.", "No lower state came from starting with parallel or opposed spins. The first, coarse run had moments, which died in the relaxation."]}, "run_times": {"relaxation_and_ground_state": ["The learned potential PET-MAD, first guess at the structure, which DFT may not use (6 atoms): 9 s on 4 vCPUs (Intel Xeon).", "r²SCAN single point, 11 runs: from 7 s (6 atoms, 144 k-points, light settings) to 28 s (12 atoms, 72 k-points, spin-polarised, light settings) on 4 vCPUs (AMD EPYC), summing to 3.2 min.", "r²SCAN relaxation, 2 runs (6 atoms, 243 k-points, spin-polarised, 4 steps): 13 to 16 s each on 16 vCPUs (AMD EPYC).", "r²SCAN single point with band energies (6 atoms, 200 k-points, bands at 123 k-points): 19 s on 4 vCPUs (AMD EPYC).", "Together these used 22 vCPU-minutes."]}}